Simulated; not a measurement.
{"formula": "Cs4K3NaBr8", "space_group": "R-3m", "property": "refractive index and optical absorption", "method": {"name": "r²SCAN+rVV10 by independent particles, moved to HSE06's gap, without excitons, local fields, phonons or spin–orbit coupling", "program": "dft", "known_error": "In our tests on 54 crystals with direct gaps over 1.2 eV, it missed the refractive index measured below the gap by 3% on average, while Abbe numbers were about a quarter too high, and absorption near the edge was often only half the measured."}, "notes": ["The onsets rest on HSE06's gap, which is too narrow in such halides, and leave out excitons, which lower a real edge and so take back part of that error. In our tests on five, that gap lay from 1.5 eV under the measured edge of absorption to 0.3 above it.", "The remaining notes are on the crystal's structure and ground state.", "The gap of a halide in r²SCAN+rVV10 is typically 25 to 35% too narrow, by our tests."], "caution": "Some of these results are doubtful; see the notes after them.", "structure": {"cell": {"a": 9.511, "c": 24.071}, "sites": [["Cs", "3a", 0, 0, 0], ["Cs", "9e", 0.5, 0, 0], ["K", "9d", 0.5, 0, 0.5], ["Na", "3b", 0, 0, 0.5], ["Br", "6c", 0, 0, 0.2402], ["Br", "18h", 0.1607, 0.8393, 0.5713]], "relaxed_in": "r²SCAN+rVV10", "starting_structure": "a calculated one from the Alexandria database"}, "values": {"refractive_index_at_long_wavelengths": 1.64, "electronic_permittivity": 2.67, "refractive_index_at_589_nm": 1.66, "refractive_index_at_589_nm_by_polarisation": {"across c": 1.66, "along c": 1.67}, "birefringence_at_long_wavelengths": 0.007, "birefringence_at_589_nm": 0.008, "abbe_number": 37, "onset_of_direct_absorption_at_1_per_μm_eV": 5.44, "onset_above_band_gap_eV": 0.04, "onset_of_direct_absorption_at_10_per_μm_eV": 6.23, "direct_absorption_at_589_nm_per_μm": 0, "efficiency_of_an_ideal_solar_cell_0.5_μm_thick_by_direct_absorption_percent": 0.0}, "ground_state": {"method": "r²SCAN+rVV10", "program": "dft", "energy_above_hull_meV_per_atom": 45, "magnetic_order": "none"}, "notes_on_the_results": {"notes": ["Every transition is moved up by 0.66 eV, which makes the least direct gap 5.41 eV, as in HSE06. That is also its band gap. The calculated cell is nearly 4 copies of a smaller one, whose bands it folds together, so the least direct gap here may be an indirect gap of that smaller cell.", "The transition across r²SCAN+rVV10's least direct gap, at Γ in this cell's folded zone, is allowed: its Kane energy 2|p|²/m is 2.41 eV, as a mean over polarisations (0.00 across c and 7.2 along c). Another strong transition lies only 0.04 eV higher, and isn't counted.", "The polarisations' onsets lie close together: their spread, from where one reaches 1 per μm to where all do, is 0.04 eV.", "Up to 12 eV, the mean ε₂, smoothed by 0.1 eV, has peaks of 3.3 at 8.1 eV and 4.2 at 9.8 eV.", "Spin–orbit coupling, which is left out, narrows the band gap by 0.17 eV, and may move the onsets by as much."]}, "run_times": {"this_property": ["HSE06 single point (16 atoms, 2×2×2 k-mesh): 8 s on 16 vCPUs (AMD EPYC).", "r²SCAN+rVV10 single point with independent-particle optics (16 atoms, 3×3×3 k-mesh, 169 bands, k·p interpolation between the k-points): 97 s on 4 vCPUs (Intel Xeon).", "r²SCAN+rVV10 single point with independent-particle optics (16 atoms, 3×3×3 k-mesh, 1 k-point for the optics, 56 empty bands): 44 s on 4 vCPUs (Intel Xeon).", "Together these used 12 vCPU-minutes."]}}